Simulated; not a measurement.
{"formula": "SiC", "space_group": "P6_3mc", "property": "point defect", "of": {"defect": "N on C's site"}, "method": {"name": "HSE06 supercell at one k-point, with the atoms relaxed from where r²SCAN left them after a search in PBEsol, and corrected for its size, with r²SCAN's changes of energy in a larger supercell of 156 atoms", "program": "VASP 6.6.1, with our DFT code for the band gap and the permittivities, and pydefect 0.10.1 for the correction", "known_error": "Twenty donors' levels were 0.13 eV from measured ones on average, but the eight deeper than 0.1 eV were 0.3 off and the worst 1.2; those tests had no larger supercell and no relaxation in the hybrid."}, "notes": ["Charges from +1 to −1 were calculated, in a supercell of 64 atoms whose images lie 9.6 Å apart. There, at one mean-value k-point, away from Γ, VASP relaxed eight defect structures with PBEsol, and then, with r²SCAN, the best at each charge that the defect held. A relaxation stops, often at its first step in the second functional, once it is predicted to gain under 4 meV more in the first or 8 meV in the second, and that gain is counted. One that runs out of steps may have up to 50 meV left. The size correction (after Kumagai and Oba) uses a static permittivity of 9.6 to 10.7 by axis.", "A DX centre isn't ruled out, since the search has missed that deep state of charge −1 in other such donors. Only the nearest neighbours are listed, so longer bonds may be left out.", "The remaining notes are on the crystal's structure and ground state.", "The gap in r²SCAN is typically 20 to 30% too narrow, by our tests."], "caution": "Some of these results are doubtful; see the notes after them.", "structure": {"cell": {"a": 3.075, "c": 5.048}, "sites": [["Si", "2b", "1/3", "2/3", 0], ["C", "2b", "1/3", "2/3", 0.3758]], "relaxed_in": "r²SCAN", "starting_structure": "a measured one from the Crystallography Open Database"}, "values": {"host_band_gap_eV": 3.16, "stable_charges": [1, 0], "further_charges_may_be_stable": true, "transition_levels": [{"charges": "+1/0", "above_valence_band_eV": 3.11, "below_conduction_band_eV": 0.05, "kind": "shallow donor"}]}, "measured": ["Measured on SiC (6H, P63mc): defect level below the conduction band 137.6 meV, or 0.1376 eV (for N, donor, cubic site c1).", "Measured on SiC (6H, P63mc): defect level below the conduction band 142 meV (for N, donor, k2 site).", "Measured on SiC (4H, P63mc): defect level below the conduction band 53 meV (for N, donor, hexagonal site, n-type 1.5e17 cm-3, thermal admittance spectroscopy).", "Measured on SiC (4H, P63mc): defect level below the conduction band 40 meV, or 0.04 eV (single crystal, for N, donor, hexagonal site, Nd 1.9e17 cm-3, photoconductivity onset).", "Measured on SiC (phase not stated): defect level below the conduction band 0.085 eV (for N, donor).", "Measured on SiC (4H, P63mc): defect level below the conduction band 100 meV (for N, donor, deeper level (ED2))."], "ground_state": {"method": "r²SCAN", "program": "our DFT code", "energy_above_hull_meV_per_atom": 0, "magnetic_order": "none"}, "notes_on_the_results": {"notes": ["VASP then relaxed the perfect cell and three of the defect's structures in HSE06, on the same lattice. The perfect cell's atoms hardly moved. The valence-band top is the perfect cell's highest level, moved by r²SCAN's step from its k-point to the true top, and the gap of 3.2 eV is HSE06's by our DFT code.", "With r²SCAN, VASP also relaxed the states that are stable or nearly so in a larger supercell, of 156 atoms whose images lie 12.2 Å apart, and corrected them likewise. That changed their energies by +0.01 eV at +1. HSE06 wasn't run in that cell, and its energies at those charges are given the same changes.", "As the Fermi level rises through the gap, the defect's charge goes from +1 to 0. (+1/0) is shallow: no deeper state of its electron was found, and a hydrogen-like model with a calculated band mass of 0.35 free-electron masses binds it by roughly 0.048 eV. No negative state was found to be stable in the gap (though the crossing (+1/−1) lies only 0.44 eV inside the conduction band).", "Counting from the valence-band top, the study from r²SCAN's energies, in the same gap, has (+1/0) shallow, about 0.048 eV from the conduction-band bottom by a hydrogen-like model.", "At a charge of +1, it has 4 Si at 1.91 Å, where C had 4 Si at 1.89 Å.", "The defect's own relaxation in HSE06 gained 0.00 eV at +1, 0.00 eV at 0 and 0.00 eV at −1.", "A shallow level's depth isn't the hybrid's own, since the model takes its mass and permittivity from the study in r²SCAN. HSE06 often makes so wide a gap too narrow, by a few tenths of an eV or, in the widest, by over 2 eV, so levels may lie further from one edge or both than is given, and one just inside the true gap may be missed.", "Another form of this crystal is 4 meV per atom lower, so this one may be unstable to a distortion that this supercell can't hold.", "The remaining notes are on the crystal's structure and ground state.", "Another structure of this formula is level with the crystal within the error of its estimate. The estimate rests on a stored DFT result in VASP's r²SCAN, shifted by a fit to the scale of our DFT code's r²SCAN. Only the shift depends on a structure that a learned potential relaxed."]}, "run_times": {"this_property": ["Our DFT code, r²SCAN single point (4 atoms, 320 k-points): 3 s on 4 vCPUs (AMD EPYC).", "Our DFT code, HSE06 single point with band energies (4 atoms, 320 k-points, bands at 1 k-point): 7 s on 16 vCPUs (AMD EPYC).", "Our DFT code, r²SCAN single point with band energies (4 atoms, 600 k-points, bands at 4 k-points): 3 s on 4 vCPUs (AMD EPYC).", "Our DFT code, r²SCAN DFPT Γ-point phonons, permittivity and Born charges with their ground state (4 atoms, 320 k-points, 320-point k-mesh for the density and further k-points of its own for the field's response): 12 s on 4 vCPUs (AMD EPYC).", "pydefect, finite-size charge corrections, 11 runs: 2 to 3 s each on 4 vCPUs, summing to 24 s.", "Its runs, timed or not, include those on the perfect crystal, and the semilocal search for the defect's structures."]}}